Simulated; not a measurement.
{"formula": "Ba3Sb2O", "space_group": "Pbam", "property": "point defect", "of": {"defect": "S on O's site"}, "method": {"name": "HSE06 supercell at one k-point, with the atoms held where r²SCAN+rVV10 left them after a search in PBEsol, and corrected for its size", "program": "VASP 6.6.1, with our DFT code for the band gap and the permittivities, and pydefect 0.10.1 for the correction"}, "notes": ["Charges from +2 to −2 were calculated, in a supercell of 48 atoms whose images lie 10.2 Å apart. There, at one mean-value k-point, away from Γ, VASP relaxed 17 defect structures with PBEsol, and then, with r²SCAN+rVV10, the best at each charge that the defect held. A relaxation stops, often at its first step in the second functional, once it is predicted to gain under 4 meV more in the first or 8 meV in the second, and that gain is counted. One that runs out of steps may have up to 50 meV left. The size correction (after Kumagai and Oba) uses a static permittivity of 15.3 to 17.3 by axis.", "An electron that might trap itself beside it wasn't sought. Only the nearest neighbours are listed, so longer bonds may be left out.", "The remaining notes are on the crystal's structure and ground state.", "Without spin–orbit coupling, a narrow gap in r²SCAN+rVV10 of a compound of Sb, Te, Hg or Tl can be too wide as well as too narrow."], "values": {"host_band_gap_eV": 0.95, "stable_charges": [0], "transition_levels": []}, "structure": {"cell": {"a": 12.45, "b": 12.689, "c": 5.087}, "sites": [["Ba", "4g", 0.0289, 0.1734, 0], ["Ba", "4g", 0.1812, 0.5157, 0], ["Ba", "4h", 0.2445, 0.7391, 0.5], ["Sb", "4h", 0.0121, 0.3879, 0.5], ["Sb", "4h", 0.1121, 0.9785, 0.5], ["O", "4g", 0.2299, 0.1942, 0]], "relaxed_in": "r²SCAN+rVV10", "starting_structure": "a measured one from the Crystallography Open Database"}, "ground_state": {"method": "r²SCAN+rVV10", "program": "our DFT code", "energy_above_hull_meV_per_atom": 0, "magnetic_order": "none"}, "notes_on_the_results": {"notes": ["VASP then ran HSE06 on one of the defect's structures and on the perfect cell, with the atoms held. Those are the states that were stable in r²SCAN or might become so, and the hybrid hasn't tested any other charge. The valence-band top is the perfect cell's highest level, moved by r²SCAN's step from its k-point to the true top, and the gap of 1.0 eV is HSE06's by our DFT code. These values leave out spin–orbit coupling, which narrows the ground state's gap by 0.05 eV.", "The defect is neutral at every Fermi level, with no level found in the gap. No positive state was found to be stable in the gap. No negative state was found to be stable in the gap.", "Counting from the valence-band top, the study from r²SCAN+rVV10's energies, in the same gap, has no level in the gap.", "At a charge of 0, it has 6 Ba at 2.92 to 3.43 Å, where O had 4 Ba at 2.52 to 2.63 Å, and lies 0.7 Å off the site."], "on_the_method": {"known_error": "This sort of defect wasn't checked systematically, but donors' levels deeper than 0.1 eV were 0.3 eV from measured ones on average, and anion vacancies' 0.5 eV."}}, "run_times": {"this_property": ["Our DFT code, r²SCAN single point (24 atoms, 12 k-points): 23 s on 4 vCPUs (AMD EPYC).", "Our DFT code, r²SCAN single point (24 atoms, 72 k-points): 17 s on 16 vCPUs (AMD EPYC).", "Our DFT code, r²SCAN single point with band energies, 4 runs (24 atoms, 32 k-points): from 22 s (bands at 34 k-points) to 46 s (bands at 67 k-points) on 16 vCPUs (AMD EPYC), summing to 1.9 min.", "Our DFT code, HSE06 single point with band energies (24 atoms, 8 k-points, bands at 4 k-points): 3.8 min on 32 vCPUs (AMD EPYC).", "Our DFT code, r²SCAN single point with band energies (24 atoms, 32 k-points, bands at 4 k-points): 16 s on 16 vCPUs (AMD EPYC).", "Our DFT code, r²SCAN DFPT Γ-point phonons, permittivity and Born charges with their ground state (24 atoms, 72 k-points, further k-points of its own for the field's response): 7.5 min on 16 vCPUs (AMD EPYC).", "pydefect, finite-size charge corrections, 32 runs: 2 to 7 s each on 4 vCPUs, summing to 1.8 min.", "Its runs, timed or not, include those on the perfect crystal, and the semilocal search for the defect's structures."]}}